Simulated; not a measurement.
{"formula": "PbZr3O7", "space_group": "P2_1/m", "property": "Seebeck coefficient against doping and temperature", "of": {"carriers": "electrons"}, "method": {"name": "Boltzmann equation at a constant relaxation time, on r²SCAN's bands with spin–orbit coupling", "program": "The DFT code and BoltzTraP2 26.3.1", "known_error": "In our only tests with gaps over 1 eV in r²SCAN, on three oxides and TiCoSb, whose gaps reach 2.2 eV, it fell short of all 14 measured coefficients, typically by a third. Our checks add no k-points between the lines that a note describes, so a value can occasionally be off by several times what they show, above all where many bands cross near an edge, as in a supercell."}, "notes": ["Each mass is that of one parabolic band with as many electrons and the same conductivity or Seebeck coefficient.", "While one sign of carrier conducts, the coefficient depends on how the relaxation time changes with energy, and not on its length. The second set of values has scattering in proportion to the density of states, which in doped crystals missed measurements by more, nearly always falling short, and sometimes had the wrong sign.", "The highest power factor is sought among the dopings of 10¹⁷ to 10²¹ per cm³ that give the coefficient the carriers' own sign, and leave the Fermi level within 0.5 eV of the gap.", "Doping only moves the Fermi level in the static crystal's bands, which is crude at 10²¹ per cm³. Phonon drag and polarons are left out, and whether the crystal can be so doped or so heated isn't calculated.", "The remaining notes are on the crystal's structure and ground state.", "The gap in r²SCAN is typically 20 to 30% too narrow, by our tests.", "With spin–orbit coupling a gap in r²SCAN is usually too narrow, so it needn't be nearer the real one than the gap without."], "caution": "Some of these results are doubtful; see the notes after them.", "structure": {"cell": {"a": 7.059, "b": 4.005, "c": 11.647, "beta": 97.64}, "sites": [["Pb", "2e", 0.0164, 0.25, 0.3705], ["Zr", "2e", 0.3125, 0.25, 0.9318], ["Zr", "2e", 0.4498, 0.25, 0.6061], ["Zr", "2e", 0.7623, 0.25, 0.8429], ["O", "2e", 0.0509, 0.25, 0.8592], ["O", "2e", 0.1561, 0.25, 0.5575], ["O", "2e", 0.2455, 0.25, 0.1087], ["O", "2e", 0.4475, 0.25, 0.7863], ["O", "2e", 0.5294, 0.25, 0.4312], ["O", "2e", 0.6391, 0.25, 0.0162], ["O", "2e", 0.7484, 0.25, 0.6712]], "relaxed_in": "r²SCAN", "starting_structure": "a guess, made by putting other elements into another crystal's structure, and relaxing or resizing it with learned potentials"}, "values": {"net_doping_per_cm3": [1e+18, 1e+19, 1e+20, 1e+21], "seebeck_coefficient_microvolt_per_K": {"300 K": [-535, -339, -159, -32], "600 K": [-622, -424, -231, -59], "900 K": [-664, -466, -270, -84]}, "seebeck_coefficient_with_scattering_by_density_of_states_microvolt_per_K": {"300 K": [-473, -277, -106, -29], "600 K": [-572, -375, -187, -55], "900 K": [-627, -430, -236, -72]}, "seebeck_coefficient_by_axis_microvolt_per_K": {"best conducting": {"300 K": [-552, -356, -176, -42], "600 K": [-642, -444, -250, -72], "900 K": [-682, -483, -286, -94]}, "second": {"300 K": [-524, -328, -147, 15], "600 K": [-597, -399, -203, -5], "900 K": [-630, -432, -234, -41]}, "third": {"300 K": [-487, -289, -91, -22], "600 K": [-551, -352, -155, -8], "900 K": [-593, -394, -197, -19]}}, "conductivity_over_relaxation_time_1e18_per_ohm_m_s": {"300 K": [0.019, 0.19, 1.7, 11], "600 K": [0.015, 0.15, 1.4, 9.7], "900 K": [0.012, 0.12, 1.2, 8.9]}, "conductivity_over_relaxation_time_by_axis_1e18_per_ohm_m_s": {"best conducting": {"300 K": [0.032, 0.31, 3.1, 25], "600 K": [0.029, 0.29, 2.8, 24], "900 K": [0.026, 0.26, 2.6, 22]}, "second": {"300 K": [0.018, 0.17, 1.5, 5.6], "600 K": [0.012, 0.12, 1.1, 4.7], "900 K": [0.0088, 0.087, 0.81, 4.1]}, "third": {"300 K": [0.0075, 0.073, 0.51, 0.88], "600 K": [0.0036, 0.035, 0.28, 0.76], "900 K": [0.0021, 0.021, 0.18, 0.66]}}, "fermi_level_above_the_conduction_band_bottom_eV": {"300 K": [-0.1, -0.04, 0.04, 0.2], "600 K": [-0.26, -0.14, -0.01, 0.2], "900 K": [-0.44, -0.26, -0.07, 0.19]}, "conductivity_mass_in_electron_masses": {"300 K": [1.5, 1.5, 1.6, 2.7], "600 K": [1.9, 1.9, 2.0, 2.9], "900 K": [2.3, 2.3, 2.4, 3.2]}, "seebeck_mass_in_electron_masses": {"300 K": [1.4, 1.4, 1.4, 1.1], "600 K": [1.4, 1.4, 1.3, 1.0], "900 K": [1.3, 1.3, 1.2, 0.97]}, "highest_power_factor_over_relaxation_time_1e10_W_per_m_K2_s": {"300 K": 4.3, "600 K": 8.3, "900 K": 11}, "doping_at_that_power_factor_per_cm3": {"300 K": 1e+20, "600 K": 2e+20, "900 K": 3e+20}, "seebeck_coefficient_at_that_power_factor_microvolt_per_K": {"300 K": -151, "600 K": -173, "900 K": -180}, "gap_of_these_bands_eV": 3.24}, "ground_state": {"method": "r²SCAN", "program": "dft", "energy_above_hull_meV_per_atom": 58, "magnetic_order": "none"}, "notes_on_the_results": {"notes": ["The bands have a gap of 3.24 eV, against a gap of 3.54 eV without spin–orbit coupling.", "Within 0.3 eV of their bottom, the conduction bands have minima at the zone-boundary point k = (0.5, 0, 0) (one valley). Here k is in the reciprocal axes of the conventional cell. Valleys with a barrier of under 15 meV between them count as one. Where two bands cross, the interpolation can make the crossing look like a valley.", "The sums count the calculated bands' states within 1.2 eV of the band edges, with BoltzTraP2's limit on the Fermi function's argument (fd._FD_XMAX) set to 60. For the second set, our script finds the mean squared velocity at each energy in bins of 0.005 meV, on up to eight randomly shifted k-meshes.", "BoltzTraP2 interpolated the bands from 903 k-points that symmetry leaves distinct, and misses further points near the edges by about 1 meV. The crystal's lattice planes lie up to 11.5 Å apart, so each k-point near a band edge was put on a line of 16 across the zone, at right angles to those planes. As a check, the sums were repeated with lines of half as many, and with a Fourier series that is smoother from one line to the next, each time with other random shifts. That changes the given tables of Seebeck coefficients and conductivities by 1% or less, with a coefficient's size taken as at least 86 μV/K and at most 500.", "The values without an axis are for grains of all orientations side by side. In so low a symmetry the axes are the conductivity's principal ones, which are found anew at each doping and temperature. It can conduct under 5% as well along the third as it does at best, so the coefficient there is of little use."]}, "run_times": {"this_property": ["r²SCAN+SOC single point with band energies, 3 runs (22 atoms, 30 k-points): from 41 s (bands at 45 k-points) to 2.5 min (bands at 163 k-points) on 16 vCPUs (Intel Xeon), summing to 4.1 min.", "r²SCAN+SOC single point with band energies, 4 runs (22 atoms, 30 k-points): from 68 s (bands at 174 k-points) to 3.1 min (bands at 175 k-points) on 16 vCPUs (Intel Xeon), summing to 7.2 min.", "BoltzTraP2, band interpolation and Boltzmann transport, 3 runs (22 atoms, 11 bands): from 17 s (459 irreducible k-points) to 30 s (903 irreducible k-points) on 4 vCPUs (AMD EPYC), summing to 71 s.", "BoltzTraP2, band interpolation and search for valleys (22 atoms, 11 bands, 212 irreducible k-points): 2 s on 4 vCPUs (AMD EPYC).", "Together these used 3.1 vCPU-hours."]}}